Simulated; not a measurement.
{"material": "amorphous Ga₀.₈B₀.₂O₀.₉₁N₀.₃₉ on GaN", "family": "amorphous insulators on GaN and silicon carbide", "design": {"channel": "GaN", "host": "Ga", "guest": "B", "share": 0.2, "nitrogen": 0.3}, "what": "one periodic stack of amorphous Ga₀.₈B₀.₂O₀.₉₁N₀.₃₉ and GaN(0001), with two interfaces", "formula": "Ga168B12H18N146O60", "method": "Quenched from the melt with the learned potential PET-MAD, and partly relaxed in r²SCAN with the channel's inner planes held. The barriers use this stack's line-up, HSE06 edges for the channel, and dielectric-dependent PBE0 edges for the vibrating glass. The channel is two mirrored halves, whose backs are capped with hydrogen and face each other across a gap.", "check_against_measurements": {"summary": "Barriers for holes were compared with 18 photoemission values from three groups, mostly of simple oxides on GaN. A change of insulator within one group's values was 0.63 eV off, against 1.03 eV for predicting no change, but among the metal oxides alone it was hardly better than predicting no change. Barriers for electrons failed the same check (1.6 eV off, no better than no change), and oxynitrides, the interface's own dipole and the other properties are unchecked.", "properties": {"barrier for holes": {"bar": "missed, with an error in a change of 0.63 eV, where 0.5 was allowed and predicting no change gives 1.03", "least_change_taken_as_resolved": "0.65 eV"}}, "failed": {"barrier for electrons": "an error in a change of 1.63 eV, against a bar of 0.50 and 1.60 for predicting no change"}}, "known_limit": "Against 12 measured cases on GaN and SiC, ten of this method's conduction edges were within about 0.8 eV, as often high as low. MgO's was about 3 eV too low, and that of an oxide of Al and Ti 1.5 eV too high. So a change in the barrier for electrons between insulators was no better than predicting none.", "caveats": ["By our own rule, a cell is partly crystallised if its cations' strongest Bragg peak is over half a perfect crystal's. Glassy ones have 0.15 to 0.4 of it, and some lie between.", "The hybrid's gaps of these glasses can miss those of real films by about 2 eV either way. Silica's is 9.9 eV against a measured 8.9 (Afanas'ev and Stesmans, 2000), and MgO's barriers on GaN are 2.3 eV for holes and 0.1 for electrons, against a measured 1.2 and 2.8 (Supardan and colleagues, 2019)."], "against_photoemission": "This very pair wasn't compared. In the check's Ga₂O₃ on GaN, the insulator's conduction edge over the channel's valence edge is 0.38 eV below one group's measured value, and the barrier for holes is within 0.1 eV of one group's measured value. Nitrogen moves the valence edge, and this design may miss by another amount.", "quench_ps": 14.1, "partly_crystallised": false, "strongest_bragg_peak_of_the_cations": 0.165, "barriers_ev": {"electrons": 1.19, "holes": -0.378}, "r2scan_gap_at_one_k_point_ev": 1.115, "largest_force_left_ev_angstrom": 0.049, "structure_from_learned_potential": {"lattice_angstrom": [[9.567, 5.524, 0.0], [-9.567, 5.524, 0.0], [0.0, 0.0, 47.46]], "sites_fractional": [["Ga", 0.0049, 0.5041, 0.5907], ["Ga", 0.1662, 0.8296, 0.5904], ["Ga", 0.9985, 0.9965, 0.5915], ["Ga", 0.1706, 0.3361, 0.588], ["Ga", 0.3331, 0.6626, 0.5896], ["Ga", 0.3293, 0.1586, 0.5845], ["Ga", 0.5019, 0.4975, 0.59], ["Ga", 0.6657, 0.8286, 0.593], ["Ga", 0.4905, 0.9954, 0.5963], ["Ga", 0.672, 0.33, 0.5928], ["Ga", 0.8323, 0.6647, 0.5904], ["Ga", 0.8326, 0.1607, 0.5895], ["N", 0.1686, 0.6656, 0.5768], ["N", 0.3317, 0.9915, 0.5761], ["N", 0.161, 0.1644, 0.5767], ["N", 0.3386, 0.5, 0.5756], ["N", 0.5004, 0.8347, 0.5802], ["N", 0.504, 0.3298, 0.5781], ["N", 0.666, 0.6647, 0.5775], ["N", 0.8317, 0.994, 0.5777], ["N", 0.6621, 0.1593, 0.5792], ["N", 0.8345, 0.4983, 0.5781], ["N", 0.9997, 0.832, 0.5776], ["N", 0.0004, 0.3337, 0.5778], ["Ga", 0.1668, 0.6666, 0.536], ["Ga", 0.3338, 0.997, 0.5357], ["Ga", 0.1643, 0.1658, 0.5355], ["Ga", 0.3347, 0.5007, 0.5353], ["Ga", 0.5009, 0.835, 0.5377], ["Ga", 0.5024, 0.3344, 0.5362], ["Ga", 0.6667, 0.6672, 0.5364], ["Ga", 0.8329, 0.9985, 0.5365], ["Ga", 0.6646, 0.165, 0.5374], ["Ga", 0.8332, 0.4996, 0.5366], ["Ga", 0.0002, 0.8334, 0.5364], ["Ga", 0.9996, 0.3336, 0.5362], ["N", 0.0, 0.5, 0.523], ["N", 0.1667, 0.8333, 0.523], ["N", 0.0, 0.0, 0.523], ["N", 0.1667, 0.3333, 0.523], ["N", 0.3333, 0.6667, 0.523], ["N", 0.3333, 0.1667, 0.523], ["N", 0.5, 0.5, 0.523], ["N", 0.6667, 0.8333, 0.523], ["N", 0.5, 0.0, 0.523], ["N", 0.6667, 0.3333, 0.523], ["N", 0.8333, 0.6667, 0.523], ["N", 0.8333, 0.1667, 0.523], ["Ga", 0.0, 0.5, 0.4817], ["Ga", 0.1667, 0.8333, 0.4817], ["Ga", 0.0, 0.0, 0.4817], ["Ga", 0.1667, 0.3333, 0.4817], ["Ga", 0.3333, 0.6667, 0.4817], ["Ga", 0.3333, 0.1667, 0.4817], ["Ga", 0.5, 0.5, 0.4817], ["Ga", 0.6667, 0.8333, 0.4817], ["Ga", 0.5, 0.0, 0.4817], ["Ga", 0.6667, 0.3333, 0.4817], ["Ga", 0.8333, 0.6667, 0.4817], ["Ga", 0.8333, 0.1667, 0.4817], ["N", 0.1667, 0.6667, 0.4683], ["N", 0.3333, 1.0, 0.4683], ["N", 0.1667, 0.1667, 0.4683], ["N", 0.3333, 0.5, 0.4683], ["N", 0.5, 0.8333, 0.4683], ["N", 0.5, 0.3333, 0.4683], ["N", 0.6667, 0.6667, 0.4683], ["N", 0.8333, 1.0, 0.4683], ["N", 0.6667, 0.1667, 0.4683], ["N", 0.8333, 0.5, 0.4683], ["N", 0.0, 0.8333, 0.4683], ["N", 1.0, 0.3333, 0.4683], ["Ga", 0.1667, 0.6667, 0.427], ["Ga", 0.3333, 1.0, 0.427], ["Ga", 0.1667, 0.1667, 0.427], ["Ga", 0.3333, 0.5, 0.427], ["Ga", 0.5, 0.8333, 0.427], ["Ga", 0.5, 0.3333, 0.427], ["Ga", 0.6667, 0.6667, 0.427], ["Ga", 0.8333, 1.0, 0.427], ["Ga", 0.6667, 0.1667, 0.427], ["Ga", 0.8333, 0.5, 0.427], ["Ga", 0.0, 0.8333, 0.427], ["Ga", 1.0, 0.3333, 0.427], ["N", 0.0, 0.5, 0.4135], ["N", 0.1667, 0.8333, 0.4135], ["N", 0.0, 0.0, 0.4135], ["N", 0.1667, 0.3333, 0.4135], ["N", 0.3333, 0.6667, 0.4135], ["N", 0.3333, 0.1667, 0.4135], ["N", 0.5, 0.5, 0.4135], ["N", 0.6667, 0.8333, 0.4135], ["N", 0.5, 0.0, 0.4135], ["N", 0.6667, 0.3333, 0.4135], ["N", 0.8333, 0.6667, 0.4135], ["N", 0.8333, 0.1667, 0.4135], ["Ga", 0.0, 0.5, 0.3723], ["Ga", 0.1667, 0.8333, 0.3723], ["Ga", 0.0, 0.0, 0.3723], ["Ga", 0.1667, 0.3333, 0.3723], ["Ga", 0.3333, 0.6667, 0.3723], ["Ga", 0.3333, 0.1667, 0.3723], ["Ga", 0.5, 0.5, 0.3723], ["Ga", 0.6667, 0.8333, 0.3723], ["Ga", 0.5, 0.0, 0.3723], ["Ga", 0.6667, 0.3333, 0.3723], ["Ga", 0.8333, 0.6667, 0.3723], ["Ga", 0.8333, 0.1667, 0.3723], ["N", 0.1667, 0.6667, 0.3588], ["N", 0.3333, 1.0, 0.3588], ["N", 0.1667, 0.1667, 0.3588], ["N", 0.3333, 0.5, 0.3588], ["N", 0.5, 0.8333, 0.3588], ["N", 0.5, 0.3333, 0.3588], ["N", 0.6667, 0.6667, 0.3588], ["N", 0.8333, 1.0, 0.3588], ["N", 0.6667, 0.1667, 0.3588], ["N", 0.8333, 0.5, 0.3588], ["N", 0.0, 0.8333, 0.3588], ["N", 1.0, 0.3333, 0.3588], ["H", 0.3333, 1.0, 0.3373], ["H", 0.1667, 0.1667, 0.3373], ["H", 0.3333, 0.5, 0.3373], ["H", 0.5, 0.8333, 0.3373], ["H", 0.6667, 0.6667, 0.3373], ["H", 0.6667, 0.1667, 0.3373], ["H", 0.8333, 0.5, 0.3373], ["H", 0.0, 0.8333, 0.3373], ["H", 1.0, 0.3333, 0.3373], ["Ga", 0.9964, 0.4948, 0.9987], ["Ga", 0.1629, 0.8351, 0.0007], ["Ga", 0.0063, 0.9989, 0.9997], ["Ga", 0.1603, 0.3328, 0.9997], ["Ga", 0.3329, 0.666, 0.9986], ["Ga", 0.3356, 0.173, 0.0002], ["Ga", 0.5002, 0.5093, 0.0027], ["Ga", 0.6652, 0.8353, 0.9998], ["Ga", 0.4937, 0.9931, 0.0005], ["Ga", 0.6666, 0.3341, 0.9976], ["Ga", 0.8315, 0.6686, 0.0017], ["Ga", 0.8343, 0.1666, 0.0067], ["N", 0.1626, 0.6633, 0.0121], ["N", 0.3329, 0.0041, 0.014], ["N", 0.1669, 0.1687, 0.0135], ["N", 0.3276, 0.4987, 0.0134], ["N", 0.4966, 0.8317, 0.0143], ["N", 0.5047, 0.3402, 0.0134], ["N", 0.6664, 0.6717, 0.0151], ["N", 0.8383, 0.0006, 0.0125], ["N", 0.6641, 0.165, 0.0121], ["N", 0.8322, 0.4986, 0.0121], ["N", 0.9978, 0.8335, 0.0148], ["N", 0.9973, 0.3346, 0.0153], ["Ga", 0.1665, 0.6661, 0.0539], ["Ga", 0.333, 0.0006, 0.0548], ["Ga", 0.167, 0.167, 0.0545], ["Ga", 0.3323, 0.5002, 0.0547], ["Ga", 0.4991, 0.8326, 0.0548], ["Ga", 0.5007, 0.334, 0.0546], ["Ga", 0.6667, 0.6675, 0.0555], ["Ga", 0.8342, 0.998, 0.0551], ["Ga", 0.6645, 0.1666, 0.0549], ["Ga", 0.8334, 0.4995, 0.0541], ["Ga", 0.0002, 0.8336, 0.0553], ["Ga", 0.0016, 0.3353, 0.056], ["N", 0.0, 0.5, 0.0682], ["N", 0.1667, 0.8333, 0.0682], ["N", 0.0, 0.0, 0.0682], ["N", 0.1667, 0.3333, 0.0682], ["N", 0.3333, 0.6667, 0.0682], ["N", 0.3333, 0.1667, 0.0682], ["N", 0.5, 0.5, 0.0682], ["N", 0.6667, 0.8333, 0.0682], ["N", 0.5, 0.0, 0.0682], ["N", 0.6667, 0.3333, 0.0682], ["N", 0.8333, 0.6667, 0.0682], ["N", 0.8333, 0.1667, 0.0682], ["Ga", 0.0, 0.5, 0.1094], ["Ga", 0.1667, 0.8333, 0.1094], ["Ga", 0.0, 0.0, 0.1094], ["Ga", 0.1667, 0.3333, 0.1094], ["Ga", 0.3333, 0.6667, 0.1094], ["Ga", 0.3333, 0.1667, 0.1094], ["Ga", 0.5, 0.5, 0.1094], ["Ga", 0.6667, 0.8333, 0.1094], ["Ga", 0.5, 0.0, 0.1094], ["Ga", 0.6667, 0.3333, 0.1094], ["Ga", 0.8333, 0.6667, 0.1094], ["Ga", 0.8333, 0.1667, 0.1094], ["N", 0.1667, 0.6667, 0.1229], ["N", 0.3333, 1.0, 0.1229], ["N", 0.1667, 0.1667, 0.1229], ["N", 0.3333, 0.5, 0.1229], ["N", 0.5, 0.8333, 0.1229], ["N", 0.5, 0.3333, 0.1229], ["N", 0.6667, 0.6667, 0.1229], ["N", 0.8333, 1.0, 0.1229], ["N", 0.6667, 0.1667, 0.1229], ["N", 0.8333, 0.5, 0.1229], ["N", 0.0, 0.8333, 0.1229], ["N", 1.0, 0.3333, 0.1229], ["Ga", 0.1667, 0.6667, 0.1642], ["Ga", 0.3333, 1.0, 0.1642], ["Ga", 0.1667, 0.1667, 0.1642], ["Ga", 0.3333, 0.5, 0.1642], ["Ga", 0.5, 0.8333, 0.1642], ["Ga", 0.5, 0.3333, 0.1642], ["Ga", 0.6667, 0.6667, 0.1642], ["Ga", 0.8333, 1.0, 0.1642], ["Ga", 0.6667, 0.1667, 0.1642], ["Ga", 0.8333, 0.5, 0.1642], ["Ga", 0.0, 0.8333, 0.1642], ["Ga", 1.0, 0.3333, 0.1642], ["N", 0.0, 0.5, 0.1777], ["N", 0.1667, 0.8333, 0.1777], ["N", 0.0, 0.0, 0.1777], ["N", 0.1667, 0.3333, 0.1777], ["N", 0.3333, 0.6667, 0.1777], ["N", 0.3333, 0.1667, 0.1777], ["N", 0.5, 0.5, 0.1777], ["N", 0.6667, 0.8333, 0.1777], ["N", 0.5, 0.0, 0.1777], ["N", 0.6667, 0.3333, 0.1777], ["N", 0.8333, 0.6667, 0.1777], ["N", 0.8333, 0.1667, 0.1777], ["Ga", 0.0, 0.5, 0.2189], ["Ga", 0.1667, 0.8333, 0.2189], ["Ga", 0.0, 0.0, 0.2189], ["Ga", 0.1667, 0.3333, 0.2189], ["Ga", 0.3333, 0.6667, 0.2189], ["Ga", 0.3333, 0.1667, 0.2189], ["Ga", 0.5, 0.5, 0.2189], ["Ga", 0.6667, 0.8333, 0.2189], ["Ga", 0.5, 0.0, 0.2189], ["Ga", 0.6667, 0.3333, 0.2189], ["Ga", 0.8333, 0.6667, 0.2189], ["Ga", 0.8333, 0.1667, 0.2189], ["N", 0.1667, 0.6667, 0.2324], ["N", 0.3333, 1.0, 0.2324], ["N", 0.1667, 0.1667, 0.2324], ["N", 0.3333, 0.5, 0.2324], ["N", 0.5, 0.8333, 0.2324], ["N", 0.5, 0.3333, 0.2324], ["N", 0.6667, 0.6667, 0.2324], ["N", 0.8333, 1.0, 0.2324], ["N", 0.6667, 0.1667, 0.2324], ["N", 0.8333, 0.5, 0.2324], ["N", 0.0, 0.8333, 0.2324], ["N", 1.0, 0.3333, 0.2324], ["H", 0.3333, 1.0, 0.2539], ["H", 0.1667, 0.1667, 0.2539], ["H", 0.3333, 0.5, 0.2539], ["H", 0.5, 0.8333, 0.2539], ["H", 0.6667, 0.6667, 0.2539], ["H", 0.6667, 0.1667, 0.2539], ["H", 0.8333, 0.5, 0.2539], ["H", 0.0, 0.8333, 0.2539], ["H", 1.0, 0.3333, 0.2539], ["O", 0.2271, 0.3707, 0.6264], ["Ga", 0.2616, 0.2277, 0.7502], ["B", 0.3748, 0.1434, 0.7923], ["O", 0.8271, 0.4307, 0.8281], ["B", 0.2847, 0.5037, 0.6391], ["O", 0.3723, 0.152, 0.7628], ["N", 0.3477, 0.998, 0.7029], ["O", 0.8048, 0.5475, 0.7733], ["O", 0.9979, 0.8312, 0.7294], ["O", 0.2017, 0.2055, 0.9071], ["O", 0.6525, 0.9913, 0.815], ["N", 0.5173, 0.9799, 0.7587], ["N", 0.9415, 0.2813, 0.8645], ["Ga", 0.1605, 0.4753, 0.7494], ["Ga", 0.0703, 0.2702, 0.8922], ["N", 0.8474, 0.2076, 0.7385], ["Ga", 0.4754, 0.1367, 0.9456], ["O", 0.5808, 0.5338, 0.7655], ["Ga", 0.6281, 0.3005, 0.6669], ["Ga", 0.3114, 0.647, 0.8955], ["Ga", 0.9887, 0.8217, 0.6461], ["O", 0.5004, 0.6916, 0.9045], ["Ga", 0.7878, 0.1849, 0.8913], ["O", 0.6511, 0.8585, 0.9627], ["O", 0.324, 0.5036, 0.6666], ["O", 0.1394, 0.2943, 0.7585], ["O", 0.4465, 0.1108, 0.9074], ["N", 0.244, 0.4503, 0.8888], ["B", 0.8185, 0.6862, 0.9369], ["O", 0.5234, 0.4055, 0.9107], ["Ga", 0.5503, 0.4722, 0.7095], ["N", 0.8801, 0.6098, 0.924], ["N", 0.0565, 0.5234, 0.7772], ["N", 0.0122, 0.7377, 0.6798], ["N", 0.4341, 0.2103, 0.6617], ["O", 0.9132, 0.8298, 0.8611], ["O", 0.8584, 0.1589, 0.6284], ["Ga", 0.1737, 0.8199, 0.7086], ["Ga", 0.0675, 0.0032, 0.8847], ["Ga", 0.7617, 0.9117, 0.9021], ["Ga", 0.8055, 0.4213, 0.9319], ["Ga", 0.4696, 0.0838, 0.7357], ["O", 0.7273, 0.5638, 0.7275], ["Ga", 0.3409, 0.3003, 0.644], ["N", 0.4414, 0.0106, 0.6348], ["Ga", 0.0342, 0.2528, 0.8323], ["Ga", 0.9443, 0.1462, 0.7618], ["N", 0.8184, 0.9018, 0.8219], ["O", 0.1448, 0.0758, 0.7253], ["N", 0.6862, 0.8047, 0.8687], ["O", 0.4172, 0.2753, 0.8641], ["N", 0.1981, 0.417, 0.8207], ["B", 0.097, 0.9077, 0.947], ["Ga", 0.6651, 0.628, 0.6499], ["Ga", 0.8608, 0.7025, 0.7041], ["Ga", 0.5952, 0.0861, 0.7912], ["N", 0.3725, 0.3156, 0.7168], ["O", 0.2312, 0.7092, 0.6833], ["O", 0.2979, 0.1289, 0.6225], ["O", 0.461, 0.9803, 0.9612], ["O", 0.9447, 0.0513, 0.899], ["Ga", 0.2678, 0.1375, 0.843], ["Ga", 0.5573, 0.2803, 0.8872], ["O", 0.0162, 0.4979, 0.6305], ["O", 0.3405, 0.6781, 0.9597], ["Ga", 0.3735, 0.8044, 0.765], ["Ga", 0.8274, 0.9906, 0.6487], ["B", 0.0145, 0.3375, 0.9483], ["O", 0.4967, 0.5568, 0.8632], ["O", 0.0559, 0.9989, 0.96], ["O", 0.8268, 0.6676, 0.6298], ["N", 0.8235, 0.0242, 0.6863], ["Ga", 0.0501, 0.7099, 0.9058], ["Ga", 0.3681, 0.3764, 0.8908], ["O", 0.204, 0.7813, 0.7461], ["O", 0.8984, 0.1372, 0.8035], ["O", 0.1975, 0.2109, 0.6725], ["N", 0.2906, 0.7664, 0.8032], ["Ga", 0.2425, 0.3585, 0.6967], ["O", 0.9087, 0.3526, 0.6807], ["Ga", 0.1778, 0.1889, 0.946], ["Ga", 0.9348, 0.8866, 0.7949], ["Ga", 0.3367, 0.9495, 0.8852], ["O", 0.3052, 0.6228, 0.6276], ["Ga", 0.8186, 0.1822, 0.699], ["O", 0.9576, 0.4169, 0.9606], ["O", 0.5053, 0.5356, 0.9625], ["Ga", 0.8667, 0.4414, 0.7916], ["O", 0.9655, 0.2992, 0.9212], ["Ga", 0.4766, 0.9786, 0.6739], ["O", 0.718, 0.3312, 0.6314], ["Ga", 0.8975, 0.436, 0.8619], ["N", 0.1943, 0.9618, 0.8635], ["O", 0.1899, 0.4771, 0.7114], ["O", 0.0785, 0.8939, 0.9177], ["N", 0.9704, 0.9907, 0.7625], ["N", 0.1074, 0.2992, 0.9615], ["B", 0.7827, 0.0064, 0.8139], ["O", 0.682, 0.8204, 0.6318], ["O", 0.8133, 0.6977, 0.9651], ["O", 0.3489, 0.6904, 0.8565], ["N", 0.1577, 0.8406, 0.9615], ["O", 0.4812, 0.5977, 0.7109], ["Ga", 0.2996, 0.8103, 0.9473], ["O", 0.5069, 0.4868, 0.6296], ["Ga", 0.0947, 0.6505, 0.6558], ["O", 0.742, 0.2587, 0.7783], ["O", 0.9787, 0.9729, 0.6317], ["O", 0.647, 0.4742, 0.6767], ["B", 0.7453, 0.2392, 0.7485], ["O", 0.4703, 0.9824, 0.8595], ["Ga", 0.5113, 0.3848, 0.9491], ["O", 0.6433, 0.1495, 0.6808], ["B", 0.7062, 0.5481, 0.7576], ["O", 0.1155, 0.1634, 0.8534], ["B", 0.3931, 0.1067, 0.6391], ["O", 0.1267, 0.7948, 0.6286], ["O", 0.0199, 0.6386, 0.868], ["Ga", 0.1067, 0.723, 0.7809], ["N", 0.7487, 0.3366, 0.8926], ["O", 0.6725, 0.8175, 0.7404], ["B", 0.0328, 0.9635, 0.7388], ["Ga", 0.4048, 0.8481, 0.8341], ["O", 0.6447, 0.2482, 0.7329], ["O", 0.5081, 0.8355, 0.6879], ["Ga", 0.0459, 0.7901, 0.8439], ["O", 0.6864, 0.0231, 0.9086], ["N", 0.0277, 0.7945, 0.8051], ["B", 0.5654, 0.6837, 0.8772], ["N", 0.3464, 0.6179, 0.7636], ["N", 0.3515, 0.2072, 0.9599], ["Ga", 0.2262, 0.5687, 0.7997], ["Ga", 0.3036, 0.143, 0.6944], ["B", 0.8007, 0.8385, 0.8494], ["O", 0.746, 0.7427, 0.9221], ["Ga", 0.3135, 0.5077, 0.85], ["Ga", 0.5223, 0.6513, 0.7502], ["N", 0.6439, 0.3209, 0.9565], ["O", 0.2755, 0.1628, 0.8051], ["Ga", 0.5717, 0.7036, 0.9421], ["N", 0.253, 0.7731, 0.9079], ["Ga", 0.3581, 0.6506, 0.6928], ["Ga", 0.8772, 0.3226, 0.6442], ["O", 0.4638, 0.1193, 0.8074], ["O", 0.7429, 0.743, 0.6822], ["Ga", 0.6835, 0.861, 0.7034]]}, "structure_after_r2scan": {"lattice_angstrom": [[9.567, 5.524, 0.0], [-9.567, 5.524, 0.0], [0.0, 0.0, 47.46]], "sites_fractional": [["Ga", 0.0053, 0.5059, 0.5911], ["Ga", 0.1662, 0.8308, 0.5906], ["Ga", 0.9988, 0.9977, 0.592], ["Ga", 0.1708, 0.3379, 0.5886], ["Ga", 0.3336, 0.6643, 0.5897], ["Ga", 0.3294, 0.1603, 0.5851], ["Ga", 0.5027, 0.4993, 0.5904], ["Ga", 0.6664, 0.8303, 0.5932], ["Ga", 0.4908, 0.9979, 0.5967], ["Ga", 0.673, 0.3316, 0.5931], ["Ga", 0.8328, 0.666, 0.5906], ["Ga", 0.8329, 0.1618, 0.5898], ["N", 0.1688, 0.667, 0.5767], ["N", 0.3315, 0.9932, 0.5763], ["N", 0.1613, 0.1662, 0.5768], ["N", 0.3391, 0.5013, 0.5757], ["N", 0.501, 0.8364, 0.5801], ["N", 0.5045, 0.3312, 0.5781], ["N", 0.6666, 0.6661, 0.5774], ["N", 0.8326, 0.9957, 0.5777], ["N", 0.6631, 0.1611, 0.5791], ["N", 0.8352, 0.4999, 0.5781], ["N", 0.9999, 0.8334, 0.5775], ["N", 0.0008, 0.3352, 0.5779], ["Ga", 0.1668, 0.6667, 0.5361], ["Ga", 0.3338, 0.9972, 0.536], ["Ga", 0.1642, 0.166, 0.5358], ["Ga", 0.3347, 0.5008, 0.5355], ["Ga", 0.501, 0.8354, 0.5379], ["Ga", 0.5025, 0.3346, 0.5365], ["Ga", 0.6668, 0.6673, 0.5366], ["Ga", 0.8331, 0.9988, 0.5367], ["Ga", 0.6647, 0.1652, 0.5376], ["Ga", 0.8334, 0.4999, 0.5368], ["Ga", 0.0001, 0.8336, 0.5366], ["Ga", 0.9998, 0.3339, 0.5365], ["N", 0.0, 0.5, 0.523], ["N", 0.1667, 0.8333, 0.523], ["N", 0.0, 0.0, 0.523], ["N", 0.1667, 0.3333, 0.523], ["N", 0.3333, 0.6667, 0.523], ["N", 0.3333, 0.1667, 0.523], ["N", 0.5, 0.5, 0.523], ["N", 0.6667, 0.8333, 0.523], ["N", 0.5, 0.0, 0.523], ["N", 0.6667, 0.3333, 0.523], ["N", 0.8333, 0.6667, 0.523], ["N", 0.8333, 0.1667, 0.523], ["Ga", 0.0, 0.5, 0.4817], ["Ga", 0.1667, 0.8333, 0.4817], ["Ga", 0.0, 0.0, 0.4817], ["Ga", 0.1667, 0.3333, 0.4817], ["Ga", 0.3333, 0.6667, 0.4817], ["Ga", 0.3333, 0.1667, 0.4817], ["Ga", 0.5, 0.5, 0.4817], ["Ga", 0.6667, 0.8333, 0.4817], ["Ga", 0.5, 0.0, 0.4817], ["Ga", 0.6667, 0.3333, 0.4817], ["Ga", 0.8333, 0.6667, 0.4817], ["Ga", 0.8333, 0.1667, 0.4817], ["N", 0.1667, 0.6667, 0.4683], ["N", 0.3333, 1.0, 0.4683], ["N", 0.1667, 0.1667, 0.4683], ["N", 0.3333, 0.5, 0.4683], ["N", 0.5, 0.8333, 0.4683], ["N", 0.5, 0.3333, 0.4683], ["N", 0.6667, 0.6667, 0.4683], ["N", 0.8333, 1.0, 0.4683], ["N", 0.6667, 0.1667, 0.4683], ["N", 0.8333, 0.5, 0.4683], ["N", 0.0, 0.8333, 0.4683], ["N", 1.0, 0.3333, 0.4683], ["Ga", 0.1667, 0.6667, 0.427], ["Ga", 0.3333, 1.0, 0.427], ["Ga", 0.1667, 0.1667, 0.427], ["Ga", 0.3333, 0.5, 0.427], ["Ga", 0.5, 0.8333, 0.427], ["Ga", 0.5, 0.3333, 0.427], ["Ga", 0.6667, 0.6667, 0.427], ["Ga", 0.8333, 1.0, 0.427], ["Ga", 0.6667, 0.1667, 0.427], ["Ga", 0.8333, 0.5, 0.427], ["Ga", 0.0, 0.8333, 0.427], ["Ga", 1.0, 0.3333, 0.427], ["N", 0.0, 0.5, 0.4135], ["N", 0.1667, 0.8333, 0.4135], ["N", 0.0, 0.0, 0.4135], ["N", 0.1667, 0.3333, 0.4135], ["N", 0.3333, 0.6667, 0.4135], ["N", 0.3333, 0.1667, 0.4135], ["N", 0.5, 0.5, 0.4135], ["N", 0.6667, 0.8333, 0.4135], ["N", 0.5, 0.0, 0.4135], ["N", 0.6667, 0.3333, 0.4135], ["N", 0.8333, 0.6667, 0.4135], ["N", 0.8333, 0.1667, 0.4135], ["Ga", 0.0, 0.5, 0.3723], ["Ga", 0.1667, 0.8333, 0.3723], ["Ga", 0.0, 0.0, 0.3723], ["Ga", 0.1667, 0.3333, 0.3723], ["Ga", 0.3333, 0.6667, 0.3723], ["Ga", 0.3333, 0.1667, 0.3723], ["Ga", 0.5, 0.5, 0.3723], ["Ga", 0.6667, 0.8333, 0.3723], ["Ga", 0.5, 0.0, 0.3723], ["Ga", 0.6667, 0.3333, 0.3723], ["Ga", 0.8333, 0.6667, 0.3723], ["Ga", 0.8333, 0.1667, 0.3723], ["N", 0.1667, 0.6667, 0.3588], ["N", 0.3333, 1.0, 0.3588], ["N", 0.1667, 0.1667, 0.3588], ["N", 0.3333, 0.5, 0.3588], ["N", 0.5, 0.8333, 0.3588], ["N", 0.5, 0.3333, 0.3588], ["N", 0.6667, 0.6667, 0.3588], ["N", 0.8333, 1.0, 0.3588], ["N", 0.6667, 0.1667, 0.3588], ["N", 0.8333, 0.5, 0.3588], ["N", 0.0, 0.8333, 0.3588], ["N", 1.0, 0.3333, 0.3588], ["H", 0.3333, 1.0, 0.3373], ["H", 0.1667, 0.1667, 0.3373], ["H", 0.3333, 0.5, 0.3373], ["H", 0.5, 0.8333, 0.3373], ["H", 0.6667, 0.6667, 0.3373], ["H", 0.6667, 0.1667, 0.3373], ["H", 0.8333, 0.5, 0.3373], ["H", 0.0, 0.8333, 0.3373], ["H", 1.0, 0.3333, 0.3373], ["Ga", 0.9983, 0.4947, 0.9989], ["Ga", 0.1635, 0.8353, 0.0004], ["Ga", 0.0081, 0.0006, 0.9988], ["Ga", 0.1623, 0.3324, 0.9997], ["Ga", 0.3316, 0.6659, 0.9988], ["Ga", 0.338, 0.173, 0.9997], ["Ga", 0.5004, 0.5095, 0.0018], ["Ga", 0.6649, 0.8352, 0.9998], ["Ga", 0.4947, 0.9935, 0.0004], ["Ga", 0.6693, 0.3352, 0.9974], ["Ga", 0.8296, 0.6661, 0.0009], ["Ga", 0.8363, 0.168, 0.0057], ["N", 0.1622, 0.6642, 0.0127], ["N", 0.3338, 0.004, 0.0141], ["N", 0.1688, 0.168, 0.0135], ["N", 0.329, 0.4993, 0.0135], ["N", 0.4973, 0.832, 0.0143], ["N", 0.5065, 0.3413, 0.0132], ["N", 0.6666, 0.6714, 0.0149], ["N", 0.8394, 0.0015, 0.0123], ["N", 0.6656, 0.1653, 0.0122], ["N", 0.8342, 0.4987, 0.0124], ["N", 0.9957, 0.8325, 0.0139], ["N", 0.9995, 0.3345, 0.0155], ["Ga", 0.1662, 0.6662, 0.0539], ["Ga", 0.3331, 0.0008, 0.0546], ["Ga", 0.1672, 0.1668, 0.0543], ["Ga", 0.3325, 0.5002, 0.0545], ["Ga", 0.4991, 0.8327, 0.0547], ["Ga", 0.5009, 0.3344, 0.0543], ["Ga", 0.6666, 0.6672, 0.0552], ["Ga", 0.8345, 0.9985, 0.0547], ["Ga", 0.6648, 0.1666, 0.0547], ["Ga", 0.8336, 0.4996, 0.054], ["Ga", 0.9996, 0.8333, 0.0547], ["Ga", 0.0016, 0.3351, 0.0559], ["N", 0.0, 0.5, 0.0682], ["N", 0.1667, 0.8333, 0.0682], ["N", 0.0, 0.0, 0.0682], ["N", 0.1667, 0.3333, 0.0682], ["N", 0.3333, 0.6667, 0.0682], ["N", 0.3333, 0.1667, 0.0682], ["N", 0.5, 0.5, 0.0682], ["N", 0.6667, 0.8333, 0.0682], ["N", 0.5, 0.0, 0.0682], ["N", 0.6667, 0.3333, 0.0682], ["N", 0.8333, 0.6667, 0.0682], ["N", 0.8333, 0.1667, 0.0682], ["Ga", 0.0, 0.5, 0.1094], ["Ga", 0.1667, 0.8333, 0.1094], ["Ga", 0.0, 0.0, 0.1094], ["Ga", 0.1667, 0.3333, 0.1094], ["Ga", 0.3333, 0.6667, 0.1094], ["Ga", 0.3333, 0.1667, 0.1094], ["Ga", 0.5, 0.5, 0.1094], ["Ga", 0.6667, 0.8333, 0.1094], ["Ga", 0.5, 0.0, 0.1094], ["Ga", 0.6667, 0.3333, 0.1094], ["Ga", 0.8333, 0.6667, 0.1094], ["Ga", 0.8333, 0.1667, 0.1094], ["N", 0.1667, 0.6667, 0.1229], ["N", 0.3333, 1.0, 0.1229], ["N", 0.1667, 0.1667, 0.1229], ["N", 0.3333, 0.5, 0.1229], ["N", 0.5, 0.8333, 0.1229], ["N", 0.5, 0.3333, 0.1229], ["N", 0.6667, 0.6667, 0.1229], ["N", 0.8333, 1.0, 0.1229], ["N", 0.6667, 0.1667, 0.1229], ["N", 0.8333, 0.5, 0.1229], ["N", 0.0, 0.8333, 0.1229], ["N", 1.0, 0.3333, 0.1229], ["Ga", 0.1667, 0.6667, 0.1642], ["Ga", 0.3333, 1.0, 0.1642], ["Ga", 0.1667, 0.1667, 0.1642], ["Ga", 0.3333, 0.5, 0.1642], ["Ga", 0.5, 0.8333, 0.1642], ["Ga", 0.5, 0.3333, 0.1642], ["Ga", 0.6667, 0.6667, 0.1642], ["Ga", 0.8333, 1.0, 0.1642], ["Ga", 0.6667, 0.1667, 0.1642], ["Ga", 0.8333, 0.5, 0.1642], ["Ga", 0.0, 0.8333, 0.1642], ["Ga", 1.0, 0.3333, 0.1642], ["N", 0.0, 0.5, 0.1777], ["N", 0.1667, 0.8333, 0.1777], ["N", 0.0, 0.0, 0.1777], ["N", 0.1667, 0.3333, 0.1777], ["N", 0.3333, 0.6667, 0.1777], ["N", 0.3333, 0.1667, 0.1777], ["N", 0.5, 0.5, 0.1777], ["N", 0.6667, 0.8333, 0.1777], ["N", 0.5, 0.0, 0.1777], ["N", 0.6667, 0.3333, 0.1777], ["N", 0.8333, 0.6667, 0.1777], ["N", 0.8333, 0.1667, 0.1777], ["Ga", 0.0, 0.5, 0.2189], ["Ga", 0.1667, 0.8333, 0.2189], ["Ga", 0.0, 0.0, 0.2189], ["Ga", 0.1667, 0.3333, 0.2189], ["Ga", 0.3333, 0.6667, 0.2189], ["Ga", 0.3333, 0.1667, 0.2189], ["Ga", 0.5, 0.5, 0.2189], ["Ga", 0.6667, 0.8333, 0.2189], ["Ga", 0.5, 0.0, 0.2189], ["Ga", 0.6667, 0.3333, 0.2189], ["Ga", 0.8333, 0.6667, 0.2189], ["Ga", 0.8333, 0.1667, 0.2189], ["N", 0.1667, 0.6667, 0.2324], ["N", 0.3333, 1.0, 0.2324], ["N", 0.1667, 0.1667, 0.2324], ["N", 0.3333, 0.5, 0.2324], ["N", 0.5, 0.8333, 0.2324], ["N", 0.5, 0.3333, 0.2324], ["N", 0.6667, 0.6667, 0.2324], ["N", 0.8333, 1.0, 0.2324], ["N", 0.6667, 0.1667, 0.2324], ["N", 0.8333, 0.5, 0.2324], ["N", 0.0, 0.8333, 0.2324], ["N", 1.0, 0.3333, 0.2324], ["H", 0.3333, 1.0, 0.2539], ["H", 0.1667, 0.1667, 0.2539], ["H", 0.3333, 0.5, 0.2539], ["H", 0.5, 0.8333, 0.2539], ["H", 0.6667, 0.6667, 0.2539], ["H", 0.6667, 0.1667, 0.2539], ["H", 0.8333, 0.5, 0.2539], ["H", 0.0, 0.8333, 0.2539], ["H", 1.0, 0.3333, 0.2539], ["O", 0.2289, 0.3758, 0.6267], ["Ga", 0.2703, 0.2385, 0.7503], ["B", 0.3825, 0.1521, 0.7922], ["O", 0.8373, 0.4415, 0.8282], ["B", 0.2872, 0.5091, 0.6393], ["O", 0.381, 0.1627, 0.7627], ["N", 0.3545, 0.0069, 0.703], ["O", 0.8144, 0.5577, 0.7732], ["O", 0.0064, 0.8428, 0.7289], ["O", 0.2184, 0.2164, 0.907], ["O", 0.6632, 0.001, 0.8145], ["N", 0.5257, 0.9888, 0.7586], ["N", 0.955, 0.2906, 0.8641], ["Ga", 0.1682, 0.4858, 0.7497], ["Ga", 0.0872, 0.2819, 0.8914], ["N", 0.8549, 0.2178, 0.7385], ["Ga", 0.4836, 0.1393, 0.9454], ["O", 0.5884, 0.5419, 0.7654], ["Ga", 0.6315, 0.3083, 0.667], ["Ga", 0.3324, 0.6588, 0.8959], ["Ga", 0.9894, 0.8233, 0.6465], ["O", 0.5207, 0.6989, 0.9051], ["Ga", 0.8034, 0.1944, 0.8911], ["O", 0.6553, 0.8517, 0.9626], ["O", 0.3287, 0.5115, 0.6667], ["O", 0.148, 0.3052, 0.7582], ["O", 0.4595, 0.1185, 0.9074], ["N", 0.2607, 0.4614, 0.8885], ["B", 0.8294, 0.6789, 0.9366], ["O", 0.5383, 0.4138, 0.9109], ["Ga", 0.5574, 0.4817, 0.7099], ["N", 0.903, 0.6143, 0.925], ["N", 0.065, 0.5314, 0.7777], ["N", 0.0162, 0.7422, 0.6799], ["N", 0.4384, 0.2176, 0.6617], ["O", 0.93, 0.8441, 0.8605], ["O", 0.8574, 0.1603, 0.6285], ["Ga", 0.1806, 0.8284, 0.7087], ["Ga", 0.0808, 0.0125, 0.8838], ["Ga", 0.7783, 0.9235, 0.9018], ["Ga", 0.8169, 0.4225, 0.9319], ["Ga", 0.4757, 0.0921, 0.7361], ["O", 0.7348, 0.5719, 0.7274], ["Ga", 0.342, 0.3053, 0.6447], ["N", 0.4457, 0.0177, 0.6351], ["Ga", 0.0491, 0.2638, 0.832], ["Ga", 0.9534, 0.1582, 0.7619], ["N", 0.833, 0.9161, 0.822], ["O", 0.1544, 0.0865, 0.7256], ["N", 0.702, 0.8146, 0.8688], ["O", 0.4321, 0.284, 0.864], ["N", 0.2129, 0.428, 0.8208], ["B", 0.103, 0.9122, 0.9463], ["Ga", 0.668, 0.6325, 0.6504], ["Ga", 0.8677, 0.7126, 0.7046], ["Ga", 0.6033, 0.0952, 0.7911], ["N", 0.3799, 0.3259, 0.7168], ["O", 0.2369, 0.7173, 0.683], ["O", 0.2997, 0.1342, 0.623], ["O", 0.4652, 0.9816, 0.9615], ["O", 0.961, 0.0623, 0.8992], ["Ga", 0.2824, 0.1472, 0.8429], ["Ga", 0.5709, 0.2877, 0.8871], ["O", 0.0172, 0.5015, 0.6306], ["O", 0.3256, 0.6733, 0.9607], ["Ga", 0.3819, 0.8138, 0.7653], ["Ga", 0.8287, 0.9934, 0.6492], ["B", 0.0223, 0.3398, 0.9483], ["O", 0.5134, 0.5655, 0.8633], ["O", 0.0583, 0.001, 0.9593], ["O", 0.828, 0.6706, 0.6297], ["N", 0.8279, 0.0302, 0.6867], ["Ga", 0.0656, 0.7182, 0.9045], ["Ga", 0.3845, 0.3874, 0.8904], ["O", 0.2119, 0.7896, 0.746], ["O", 0.9098, 0.1499, 0.8035], ["O", 0.2014, 0.2196, 0.6731], ["N", 0.2999, 0.7755, 0.8037], ["Ga", 0.25, 0.369, 0.6973], ["O", 0.9238, 0.3588, 0.6805], ["Ga", 0.1854, 0.1921, 0.9452], ["Ga", 0.9491, 0.9006, 0.7949], ["Ga", 0.3507, 0.9585, 0.8848], ["O", 0.3062, 0.6275, 0.6276], ["Ga", 0.8262, 0.1899, 0.6992], ["O", 0.9594, 0.4127, 0.9614], ["O", 0.5001, 0.5318, 0.9618], ["Ga", 0.8746, 0.4501, 0.7915], ["O", 0.9816, 0.3117, 0.9207], ["Ga", 0.4836, 0.9887, 0.6746], ["O", 0.7214, 0.3363, 0.6314], ["Ga", 0.9093, 0.4443, 0.8615], ["N", 0.2089, 0.9715, 0.8633], ["O", 0.1985, 0.4887, 0.7117], ["O", 0.0902, 0.9006, 0.917], ["N", 0.9786, 0.0017, 0.7622], ["N", 0.1099, 0.2961, 0.9618], ["B", 0.7941, 0.0183, 0.8138], ["O", 0.6836, 0.8242, 0.6318], ["O", 0.7823, 0.6501, 0.964], ["O", 0.3699, 0.7031, 0.8568], ["N", 0.1611, 0.8445, 0.9615], ["O", 0.4912, 0.6095, 0.7106], ["Ga", 0.3022, 0.8132, 0.9471], ["O", 0.5088, 0.4922, 0.6297], ["Ga", 0.0981, 0.6543, 0.6562], ["O", 0.7481, 0.2685, 0.7781], ["O", 0.9794, 0.9746, 0.6318], ["O", 0.6506, 0.4815, 0.6765], ["B", 0.7517, 0.2483, 0.7483], ["O", 0.4859, 0.9934, 0.8594], ["Ga", 0.5185, 0.386, 0.9489], ["O", 0.6526, 0.1607, 0.6804], ["B", 0.7143, 0.5568, 0.7577], ["O", 0.1309, 0.1753, 0.8536], ["B", 0.3967, 0.1132, 0.6394], ["O", 0.1272, 0.7965, 0.6285], ["O", 0.0331, 0.6478, 0.8672], ["Ga", 0.1153, 0.7306, 0.7809], ["N", 0.7618, 0.3442, 0.8927], ["O", 0.6799, 0.8256, 0.7407], ["B", 0.0408, 0.9744, 0.7386], ["Ga", 0.418, 0.8582, 0.834], ["O", 0.6509, 0.256, 0.7324], ["O", 0.513, 0.8445, 0.6884], ["Ga", 0.0607, 0.8016, 0.8433], ["O", 0.7041, 0.0345, 0.9094], ["N", 0.039, 0.8057, 0.8047], ["B", 0.5827, 0.6921, 0.8772], ["N", 0.3544, 0.6272, 0.7636], ["N", 0.3575, 0.2078, 0.9597], ["Ga", 0.2363, 0.578, 0.8], ["Ga", 0.3086, 0.1512, 0.6951], ["B", 0.8156, 0.8508, 0.8492], ["O", 0.7742, 0.7539, 0.9225], ["Ga", 0.33, 0.5197, 0.8498], ["Ga", 0.5289, 0.6593, 0.7505], ["N", 0.6509, 0.3218, 0.9565], ["O", 0.2835, 0.1719, 0.8051], ["Ga", 0.6, 0.701, 0.9413], ["N", 0.2685, 0.7825, 0.9076], ["Ga", 0.3634, 0.659, 0.6931], ["Ga", 0.8795, 0.3253, 0.6446], ["O", 0.4703, 0.1264, 0.8074], ["O", 0.7513, 0.7524, 0.6818], ["Ga", 0.6879, 0.8674, 0.7038]]}, "definitions": "The barrier for holes is the channel's valence edge less the insulator's, and that for electrons is the insulator's conduction edge less the channel's. By our own rule, the glass's valence edge passes over one filled level for every 20 anions, which in oxides usually puts it 0.2 to 0.7 eV under the highest, and with nitrogen can put it further. Its conduction edge passes over up to as many empty levels that are spread over fewer than ten atoms.", "run_times": ["r²SCAN and HSE06 on the channel's crystal (4 atoms): 11 s on 16 vCPUs (Intel Xeon).", "melt, quench and vibrations of the glass with PET-MAD, 6 runs (129 atoms): 1,015 to 3,380 s each on 4 vCPUs (AMD EPYC, Intel Xeon).", "r²SCAN relaxation of the glass in the DFT code, 6 runs (129 atoms): 356 to 575 s each on 16 vCPUs (Intel Xeon).", "levels of the glass in the DFT code, once with HSE06 and twice with dielectric-dependent PBE0, 6 runs (129 atoms): 550 to 1,030 s each on 16 vCPUs (Intel Xeon).", "melt and quench of the insulator on the channel with PET-MAD, 10 runs (314 atoms): 778 to 2,896 s each on 16 vCPUs (AMD EPYC, Intel Xeon).", "r²SCAN relaxation of the stack in the DFT code, 10 runs (404 atoms): 396 to 1,041 s each on 16 vCPUs (Intel Xeon)."]}